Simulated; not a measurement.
{"formula": "Er2Cu2O5", "space_group": "Pna2_1", "property": "altermagnetism and spin splitting", "method": {"name": "r²SCAN+U (U = 3 eV on Cu)", "program": "our DFT code", "known_error": "Its classing of a given order agreed with a second analysis for all 137 antiferromagnets in our tests, and r²SCAN overstated the largest splitting by 40% in the one metal that we set against photoemission (Yang et al., arXiv:2405.12575)."}, "notes": ["These values belong to the calculated collinear order, which may well not be the real one, and another order would have others.", "In the calculated order, spins are parallel out to 5.41 Å, and opposed in all of the Cu1–Cu2 pairs at 5.70 Å and in all at 5.85 Å. An element's sites are numbered as they come in the structure. The real crystal's pattern can be another.", "The class leaves out the moments of the 4f electrons that are held in the core, and so holds only while those have no order of their own.", "The remaining notes are on the crystal's structure and ground state.", "Er is calculated as trivalent, with its 4f electrons held in the core, so their moment and levels are left out. Its PAW file is pslibrary's, regenerated with an added f projector that was set by agreement with VASP.", "In our tests on ten oxides and oxychlorides of divalent Cu, the gap in r²SCAN with a U missed measured ones by 0.4 eV on average, and was from 1.0 too narrow to 0.4 too wide.", "r²SCAN+U can choose the wrong magnetic order, or give one to a crystal that really has none."], "structure": {"cell": {"a": 10.737, "b": 3.444, "c": 12.382}, "sites": [["Er", "4a", 0.0428, 0.2199, 0], ["Er", "4a", 0.2075, 0.2198, 0.3295], ["Cu", "4a", 0.011, 0.3411, 0.7168], ["Cu", "4a", 0.2385, 0.1546, 0.6133], ["O", "4a", 0.0718, 0.2788, 0.5663], ["O", "4a", 0.0759, 0.7257, 0.3562], ["O", "4a", 0.1248, 0.3254, 0.1648], ["O", "4a", 0.1744, 0.7216, 0.974], ["O", "4a", 0.1777, 0.2161, 0.7641]], "relaxed_in": "r²SCAN+U (U = 3 eV on Cu)", "starting_structure": "a measured one from the Crystallography Open Database"}, "values": {"is_altermagnet_without_4f_moments": true, "largest_spin_moment_within_a_sphere_without_4f_moments_μB": 0.67, "wave_type": "d", "mean_splitting_in_the_top_1_eV_of_filled_states_eV": 0.009, "mean_splitting_in_the_bottom_1_eV_of_empty_states_eV": 0.0, "largest_splitting_in_those_filled_states_eV": 0.07, "is_clearly_below_other_sorts_of_order": false, "best_other_order_less_best_altermagnet_meV_per_magnetic_atom": 0.3}, "ground_state": {"method": "r²SCAN+U", "program": "our DFT code", "energy_above_hull_meV_per_atom": 19, "magnetic_order_without_4f_moments": "antiferromagnetic"}, "notes_on_the_results": {"notes": ["It is an altermagnet, of d-wave type. No translation or inversion takes one spin's atoms to the other's, but a twofold screw rotation does. So the two spins' bands are split, with a sign that changes across two surfaces through Γ. Of the orders that were searched, the best that isn't an altermagnet lies 0.5 meV per Cu higher. An order that alternates from cell to cell is no altermagnet. For each of the 7 distinct ways to double the cell, the one that is most like this order was also run, with no atom moved from this order's own relaxed structure. The lowest of those, which alternates across the (001) planes, lies within 0.5 meV per Cu of it, which is too close to rank. The energy that is given for the best other order counts the lowest of the doubled cells too.", "The splittings leave out spin–orbit coupling, and are between each band and the same band of the other spin at its k-point. A mean splitting is over a mesh of 251 k-points that is skewed to keep off the planes where symmetry allows no splitting. The largest splitting found in the top 1 eV of the filled states is 0.070 eV, between −0.47 and −0.40 eV from the valence top, at a point near k = (0.22, 0, 0.22). Bands are paired in order of energy, which understates a splitting where they cross. Here k is in the reciprocal axes of the conventional cell."]}, "run_times": {"this_property": ["Our DFT code, r²SCAN+U single point with band energies (36 atoms, 108 k-points, bands at 125 k-points, spin-polarised): 3.6 min on 16 vCPUs (AMD EPYC).", "Our DFT code, r²SCAN+U single point, 8 runs (spin-polarised): from 50 s (36 atoms, 48 k-points) to 2.0 min (72 atoms, 24 k-points) on 16 vCPUs (AMD EPYC), summing to 13 min.", "Together these used 4.4 vCPU-hours."]}}